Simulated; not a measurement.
{"material": "amorphous Ta₅₉Hf₁₈Zr₁₈Si₅ oxide", "nominal_atomic_percent": {"Hf": 5.46, "O": 69.65, "Si": 1.52, "Ta": 17.91, "Zr": 5.46}, "how_its_cells_were_made": "The learned potential PET-MAD-S 1.6 cooled 6 melts of about 100 atoms (starting temperature 4200 to 4400 K) at 92 to 98 K/ps, with its pressure corrected to DFT's, to 45% of their starting temperature, and then to 300 K in a few ps. VASP, in r²SCAN+rVV10 without spin, then relaxed each glass's atoms and volume at 0 K. Springs kept the hot anions from pairing. So fast a quench leaves more disorder than a real glass has, and the composition may really crystallise or unmix.", "cell": "Number 3 of 6. One cell's values scatter about the glass's.", "atoms_in_the_cell": {"Hf": 5, "O": 69, "Si": 2, "Ta": 18, "Zr": 5}, "structure": {"method": "A learned potential's quench, last relaxed in r²SCAN+rVV10 by our DFT code.", "cubic_cell_side_angstrom": 11.036, "positions_angstrom": {"Hf": [[4.4, 5.8, 6.5], [6.07, 1.89, 4.03], [4.1, 3.88, 1.53], [6.28, 0.26, 6.66], [4.2, 5.56, 9.89]], "O": [[5.21, 6.39, 8.29], [2.93, 7.9, 8.32], [6.69, 9.11, 7.15], [1.97, 0.97, 4.1], [7.66, 4.29, 7.57], [1.99, 0.9, 10.46], [5.03, 1.33, 5.58], [5.76, 0.4, 2.75], [2.23, 10.21, 6.99], [9.27, 8.09, 2.56], [4.46, 1.32, 9.64], [10.61, 9.26, 4.24], [10.72, 1.62, 10.83], [2.64, 4.93, 2.64], [6.41, 6.21, 5.88], [3.12, 3.84, 10.68], [11.02, 0.33, 5.81], [3.55, 9.99, 4.32], [5.58, 3.9, 9.26], [8.44, 5.3, 4.74], [2.36, 6.48, 10.65], [3.15, 6.27, 4.91], [7.48, 5.81, 2.28], [3.31, 7.33, 2.05], [3.07, 5.0, 7.95], [2.56, 1.7, 7.75], [8.19, 7.15, 8.07], [5.27, 3.99, 6.57], [8.02, 2.74, 10.24], [5.0, 5.34, 0.63], [6.49, 1.94, 7.99], [4.68, 7.92, 6.28], [6.67, 0.35, 10.88], [7.07, 3.46, 3.34], [1.48, 9.22, 0.52], [0.29, 6.47, 4.21], [7.61, 1.24, 5.31], [1.31, 10.12, 9.14], [10.04, 6.04, 6.33], [9.16, 6.99, 0.03], [1.04, 3.27, 9.11], [0.6, 4.24, 6.46], [9.56, 3.06, 5.46], [0.21, 4.08, 0.31], [1.21, 8.12, 6.03], [4.37, 9.52, 1.43], [9.8, 2.23, 8.11], [0.82, 3.64, 3.92], [5.78, 8.02, 3.6], [2.33, 2.53, 1.74], [9.82, 10.01, 9.87], [0.46, 7.03, 1.51], [4.65, 10.55, 7.75], [9.65, 4.34, 2.93], [9.86, 4.94, 9.42], [6.23, 10.04, 4.91], [4.35, 2.98, 3.39], [0.35, 7.4, 9.12], [8.36, 7.85, 5.44], [10.22, 8.82, 7.18], [5.54, 2.65, 0.82], [8.3, 10.94, 7.5], [6.88, 8.81, 1.16], [4.69, 7.59, 10.45], [3.97, 9.78, 10.03], [6.67, 9.05, 9.56], [10.67, 10.41, 1.5], [1.68, 8.64, 3.34], [2.83, 3.28, 5.65]], "Si": [[8.1, 4.65, 3.27], [6.21, 3.53, 7.76]], "Ta": [[2.45, 2.71, 3.9], [2.15, 6.54, 3.42], [1.27, 8.56, 7.93], [1.57, 2.76, 11.03], [4.99, 9.8, 3.29], [10.43, 4.52, 4.8], [6.4, 8.17, 5.41], [10.35, 7.85, 5.49], [0.25, 10.76, 10.73], [6.09, 2.11, 10.22], [3.08, 8.1, 0.39], [9.8, 3.1, 9.72], [8.06, 7.36, 1.43], [1.97, 3.55, 7.41], [8.14, 5.9, 6.73], [5.74, 9.81, 11.02], [3.07, 0.22, 8.7], [0.12, 8.73, 2.29]], "Zr": [[9.42, 1.27, 6.35], [1.55, 10.26, 5.1], [4.96, 8.48, 8.34], [8.53, 9.19, 8.4], [0.02, 6.1, 10.62]]}}, "density": {"method": "The volume that VASP's r²SCAN+rVV10 gave after the learned potential's quench.", "known_error": "It was 4% from the measured density (root mean square) in 45 oxide glasses and dense films.", "g_per_cm3": 7.12}, "thermal_conductivity": {"method": "Calculated by the harmonic theory of Allen and Feldman, in r²SCAN+rVV10 without spin, by our plane-wave PAW DFT code. That relaxed the cell's atoms again at its volume, to 0.003 eV/Å, and found its force constants by perturbation theory, at 500 eV and Γ. They were interpolated to 4×4×4 wavevectors, with the long-ranged forces of the Born charges. A mode's diffusivity sums its couplings to the others by the heat flux, and we gave that sum's delta function a Gaussian's standard deviation of 1.1 meV, which is four spacings of the lower half of the modes. The modes have Bose–Einstein statistics, and the structure is frozen at every temperature. Anharmonicity, the long free paths of sound waves, any electrons' heat and a film's interfaces are left out.", "known_error": "It usually reads low, and it failed its check on films. For about 55 bulk oxide glasses at room temperature, it gave a median 0.8 of the measured value, and 0.65 to 1.1 for eight in ten. About a quarter of those were measured as diffusivities, which we multiplied by our own heat capacities. For 19 oxide and nitride films the median was 0.8 too, but that range was 0.5 to 1.6, and it predicted the changes between one laboratory's films no better than assuming none. In–Zn and In–Ga–Zn oxides read 0.45 to 0.75, and no oxide of Hf or Zr could be checked. Other temperatures are nearly unchecked, and the cold values can be much lower still, as Si₃N₄'s was at 100 K.", "cautions": ["Some of these results are doubtful; see the notes after them."], "at_300_k_w_per_m_k": 0.715, "along_x_y_and_z_at_300_k_w_per_m_k": [0.729, 0.722, 0.694], "by_temperature_w_per_m_k": {"100 K": 0.369, "150 K": 0.497, "200 K": 0.592, "250 K": 0.662, "300 K": 0.715, "400 K": 0.785, "500 K": 0.826, "600 K": 0.852}, "notes_on_the_results": {"cautions": ["In this cell, some interpolated modes away from Γ are imaginary, and are left out."]}}, "dielectric_response": {"method": "Perturbation theory in r²SCAN+rVV10 by our DFT code, on a shifted 2×2×2 mesh, with the ions' part from the harmonic modes at Γ. One soft mode can dominate that part in a cell.", "known_error": "These weren't themselves checked against measurements. In 356 oxide cells both constants were a median 2% above those of a method in VASP, whose static constant erred by about 25% against measured oxides. That one was 1.6 to 1.8 times too high for five of nine films with much La or Zr, and only 0.4 to 0.6 of the four highest measured constants, those of Nb₂O₅, SrTa₂O₆, LaLuO₃ and a bismuth borate.", "electronic_dielectric_constant": 4.15, "static_dielectric_constant": 17.2, "mean_born_charges_e": {"Hf": 5.05, "O": -2.39, "Si": 3.65, "Ta": 5.83, "Zr": 5.53}}, "run_times": ["r²SCAN+rVV10 relaxation, perturbation theory with a field and Allen–Feldman sums in our DFT code (99 atoms): 700 s on 16 vCPUs (AMD EPYC)."]}